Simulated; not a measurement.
{"formula": "Sr2GdCu2GaO7", "space_group": "Ima2", "property": "orbital make-up of the electronic states", "method": {"name": "r²SCAN+U (U = 3 eV on Cu), with Löwdin's projections of the states", "program": "our DFT code", "known_error": "In our tests on eleven compounds of Cr to Ni, VASP's U, which acts on other orbitals than our DFT code's, gave the d states 1 to 9 points more of the valence edge, in one made the lowest empty state another band's, and moved the d states' centre up by up to 0.4 eV and the anion's p down by up to 0.6 in the five where those were compared, while another choice of orbitals often changes a share by 10 to 60% of itself."}, "notes": ["Our DFT code projects the states on free atoms' orbitals, made orthogonal by Löwdin's method, and our own script averages over energy, so counts and shares are approximate.", "A shell's centre is the mean energy of the middle 80% of its filled states, over all its element's atoms, and its marks are the means around their 10% and 90% points. Its count includes its share of the bonds, so a formally empty shell has one too.", "What a shell has below the lowest energy that is counted, as in the 2s bands of N, O and F, is left out, so its count can be short.", "r²SCAN puts Gd's filled 4f states about 3 eV too high, and its empty ones too low.", "Energies are from the valence-band top, and states are counted down to −12 eV, or −17 for Ga 4s. A shell may have gaps between its marks, so its centre is a mean and needn't be a level. Weight in a distant band can pull a mark far out, and the centre too.", "The U lowers the filled states of the shell that it acts on and raises the empty ones, so these figures depend on its size.", "The shares of the highest filled and the lowest empty state are means over any states that are degenerate with them. Those within 0.3 eV can differ, since a flatter band nearby can outweigh that state.", "The rest of the states lies in shells that aren't named, such as most elements' outer s, or in no orbital, as between the atoms. Most metals' empty p shells aren't projected on, so their neighbours' counts and shares take in part of that weight.", "The empty d shell of Sr is projected on for the shares, and not for the counts.", "The d shells of Sr and Gd are wide enough to take in part of the neighbours' states, so their weight in the filled states can be too high.", "These states are calculated without spin–orbit coupling, which would split Gd 4f.", "The remaining notes are on the crystal's structure and ground state.", "In our tests on ten oxides and oxychlorides of divalent Cu, the gap in r²SCAN with a U missed measured ones by 0.4 eV on average, and was from 1.0 too narrow to 0.4 too wide.", "r²SCAN+U can choose the wrong magnetic order, or give one to a crystal that really has none."], "caution": "The crystal's structure or ground state is in some doubt; see the notes after the results.", "values": {"filled_shells": {"Gd 5d": {"electrons_per_atom": 1.2, "centre_eV": -3.33, "lower_mark_eV": -5.6, "upper_mark_eV": -1.5}, "Gd 4f": {"electrons_per_atom": 7.1, "centre_eV": -2.98, "lower_mark_eV": -3.3, "upper_mark_eV": -2.4}, "Cu 3d": {"electrons_per_atom": 9.2, "centre_eV": -3.74, "lower_mark_eV": -5.6, "upper_mark_eV": -1.4}, "Ga 4s": {"electrons_per_atom": 0.5, "centre_eV": -5.6, "lower_mark_eV": -7.5, "upper_mark_eV": -3.6}, "Ga 4p": {"electrons_per_atom": 0.8, "centre_eV": -3.23, "lower_mark_eV": -4.5, "upper_mark_eV": -1.7}, "O 2p": {"electrons_per_atom": 5.1, "centre_eV": -2.44, "lower_mark_eV": -5.2, "upper_mark_eV": -0.9}}, "shares_within_0.3_eV_of_the_valence_band_top_percent": {"O 2p": 71, "Cu 3d": 24, "Gd 4f": 1, "Gd 5d": 1, "the rest": 4}, "shares_within_0.3_eV_of_the_conduction_band_bottom_percent": {"Cu 3d": 67, "O 2p": 19, "Gd 5d": 1, "the rest": 13}, "shares_of_the_highest_filled_state_percent": {"O 2p": 73, "Cu 3d": 22, "Gd 4f": 1, "Gd 5d": 1, "the rest": 3}, "shares_of_the_lowest_empty_state_percent": {"Cu 3d": 69, "O 2p": 14, "Gd 5d": 1, "the rest": 15}}, "structure": {"cell": {"a": 22.869, "b": 5.505, "c": 5.407}, "sites": [["Sr", "8c", 0.1512, 0.0163, 0], ["Gd", "4a", 0, 0, -0.0032], ["Cu", "8c", 0.0742, 0.5008, -0.0034], ["Ga", "4b", 0.25, 0.5704, 0.0376], ["O", "4b", 0.25, 0.6209, 0.3848], ["O", "8c", 0.0633, 0.2472, 0.749], ["O", "8c", 0.066, 0.7516, 0.2447], ["O", "8c", 0.1765, 0.0447, 0.4732]], "relaxed_in": "r²SCAN+U (U = 3 eV on Cu)", "starting_structure": "a calculated one from the Open Quantum Materials Database"}, "ground_state": {"method": "r²SCAN+U", "program": "our DFT code", "energy_above_hull_meV_per_atom": 0, "magnetic_order": "antiferromagnetic", "kind_of_order_is_decided_in_this_method": false}, "notes_on_the_results": {"notes": ["The remaining notes are on the crystal's structure and ground state.", "The magnetic order is undecided, since the lowest states are too close to rank with confidence.", "In rougher runs, whose k-points may differ, another magnetic order has nearly the lowest one's energy, and a gap in r²SCAN+U that is about 0.3 eV narrower.", "The electrons with a U may settle in several states, and this is the lowest that a search found in this cell."]}, "run_times": {"this_property": ["Our DFT code, r²SCAN+U single point with density of states, 2 runs (26 atoms, 5×5×5 k-mesh, 11×11×11 k-mesh for the density of states, spin-polarised): 16 to 25 min each on 16 vCPUs (AMD EPYC).", "Of these, the runs added for the analysis of the shells (methods run: r²SCAN+U) used 6.7 vCPU-hours.", "Of these, the runs added for the analysis of the band edges (methods run: r²SCAN+U) used 4.2 vCPU-hours.", "A calculation may also rest on runs that weren't added for it."]}}